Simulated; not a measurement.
{"formula": "Mg2ZrAl", "space_group": "P4/mmm", "property": "plasma frequency and Fermi velocity", "method": {"name": "r²SCAN", "program": "The DFT code and BoltzTraP2 26.3.1", "known_error": "In our tests on 28 metals, its plasma frequencies missed the measured ones by 13% in the median and were mostly too high, most of all in the magnets Fe and FeSn, at 1.7 and 2.6 times the measured."}, "notes": ["BoltzTraP2 interpolated the bands from 231 irreducible k-points. The sums over the Fermi surface are at 300 K, without spin–orbit coupling. The plasma frequency is Drude's, unscreened. All electrons are taken to have one mean free path λ, which isn't calculated. Correlations that make electrons heavier are left out."], "structure": {"cell": {"a": 4.2, "c": 4.523}, "sites": [["Mg", "2e", 0, 0.5, 0.5], ["Zr", "1a", 0, 0, 0], ["Al", "1c", 0.5, 0.5, 0]], "relaxed_in": "r²SCAN", "starting_structure": "a calculated one from the Alexandria database"}, "values": {"plasma_frequency_eV": 4.36, "rms_fermi_velocity_1e5_m_per_s": 5.99, "resistivity_times_mean_free_path_1e-16_ohm_m2": 16.6, "lowest_plasma_frequency_eV": 3.64, "highest_plasma_frequency_eV": 4.68, "resistivity_times_mean_free_path_along_best_axis_1e-16_ohm_m2": 14.5, "resistivity_times_mean_free_path_along_worst_axis_1e-16_ohm_m2": 23.1}, "ground_state": {"method": "r²SCAN", "program": "dft", "energy_above_hull_meV_per_atom": 53, "magnetic_order": "none"}, "notes_on_the_results": {"notes": ["The plasma frequency is 4.68 eV in the ab plane and 3.64 along c, with a root mean square of 4.36. On their own k-mesh, these sums have 0.40 states per eV and atom at the Fermi level.", "The resistivity times λ is 14.5 × 10⁻¹⁶ Ω m² in the ab plane and 23.1 along c, with a harmonic mean of 16.6."]}, "run_times": {"this_property": ["r²SCAN single point with band energies, 3 runs (4 atoms, 588 k-points): from 6 s (bands at 100 k-points) to 9 s (bands at 320 k-points) on 4 vCPUs (AMD EPYC), summing to 22 s.", "BoltzTraP2, band interpolation and Boltzmann transport, 2 runs (4 atoms, 4 bands): 6 s (100 irreducible k-points) and 8 s (231 irreducible k-points) on 4 vCPUs (AMD EPYC).", "Together these used 2.4 vCPU-minutes."]}}